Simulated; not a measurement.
{"formula": "Ba3Sr2Si2N6", "space_group": "C2/c", "property": "refractive index and optical absorption", "method": {"name": "r²SCAN by independent particles, moved to HSE06's gap, without excitons, local fields, phonons or spin–orbit coupling", "program": "dft", "known_error": "In our tests on 54 crystals with direct gaps over 1.2 eV, it missed the refractive index measured below the gap by 3% on average, while Abbe numbers were about a quarter too high, and absorption near the edge was often only half the measured."}, "notes": ["The onsets share the error of HSE06's gap. In our tests on 150 semiconductors to which it gave 1 to 4 eV, HSE06 missed the measured gap by 0.3 eV on average, and was up to about 1 eV too narrow in ionic ones.", "The remaining notes are on the crystal's structure and ground state.", "The gap in r²SCAN is typically 20 to 30% too narrow, by our tests."], "structure": {"cell": {"a": 10.289, "b": 6.895, "c": 13.564, "beta": 100.5}, "sites": [["Ba", "4e", 0, 0.1032, 0.25], ["Ba", "8f", 0.0576, 0.2336, 0.9918], ["Sr", "8f", 0.1548, 0.4377, 0.7128], ["Si", "8f", 0.2235, 0.3561, 0.4241], ["N", "8f", 0.0683, 0.4482, 0.3744], ["N", "8f", 0.1601, 0.0841, 0.6509], ["N", "8f", 0.2168, 0.0943, 0.4447]], "relaxed_in": "r²SCAN", "starting_structure": "a guess, made by putting other elements into another crystal's structure, and relaxing or resizing it with learned potentials"}, "values": {"refractive_index_at_long_wavelengths": 2.28, "electronic_permittivity": 5.21, "refractive_index_at_589_nm": 2.43, "refractive_index_at_589_nm_by_polarisation": {"perpendicular to the ab plane": 2.38, "along a": 2.45, "along b": 2.45}, "birefringence_at_long_wavelengths": 0.053, "birefringence_at_589_nm": 0.073, "abbe_number": null, "onset_of_direct_absorption_at_1_per_μm_eV": 2.88, "onset_above_band_gap_eV": 0.6, "onset_of_direct_absorption_at_10_per_μm_eV": 3.32, "direct_absorption_at_589_nm_per_μm": 0, "efficiency_of_an_ideal_solar_cell_0.5_μm_thick_by_direct_absorption_percent": 5.8}, "ground_state": {"method": "r²SCAN", "program": "dft", "energy_above_hull_meV_per_atom": 0, "magnetic_order": "none"}, "notes_on_the_results": {"notes": ["Every transition is moved up by 0.62 eV, which makes the least direct gap 2.37 eV, as in HSE06. The band gap in HSE06 is 2.28 eV, and without phonons nothing is absorbed between the two.", "The transition across r²SCAN's least direct gap, at Γ, is forbidden or nearly so: its Kane energy 2|p|²/m is under 0.01 eV. The first transition at that point whose mean Kane energy is 1 eV or more lies 1.07 eV higher.", "Direct absorption that is under 1 per μm, but can still matter in a thick piece, begins at the least direct gap of 2.37 eV.", "Some polarisation reaches 1 per μm at 2.83 eV, and at 3.06 eV all of them do, a spread of 0.23 eV. The first polarisation lies along b and the last nearly perpendicular to the ab plane, 90° apart.", "Up to 9 eV, the mean ε₂, smoothed, has peaks of 4.7 at 4.1 eV, 4.7 at 5.9 eV and 5.3 at 7.3 eV.", "The mean index rises by 0.1472 from 656 to 486 nm, for an Abbe number of 9.7, which doesn't count, since the crystal absorbs at or near those wavelengths.", "Sunlight (AM1.5G) offers 9.3 mA/cm² above the band gap of 2.28 eV, of which a film 500 nm thick on a mirror, with no reflection at its front, absorbs 3.2 by direct transitions. With only the radiative loss of a perfect absorber with that gap, a film's efficiency would be 5.8%."]}, "run_times": {"this_property": ["HSE06 single point with band energies (26 atoms, 30 k-points, bands at 4 k-points): 28 s on 32 vCPUs (AMD EPYC).", "r²SCAN single point with independent-particle optics, 2 runs (26 atoms, 36 k-points): 39 s (1 k-point for the optics, 91 empty bands) and 19 min (144 empty bands) on 4 vCPUs (AMD EPYC).", "Together these used 92 vCPU-minutes."]}}